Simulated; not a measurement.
{"formula": "CsRbAgBi", "space_group": "Ama2", "property": "refractive index and optical absorption", "method": {"name": "r²SCAN+rVV10 by independent particles, moved to HSE06's gap, without excitons, local fields, phonons or spin–orbit coupling", "program": "dft", "known_error": "In our tests on 54 crystals with direct gaps over 1.2 eV, it missed the refractive index measured below the gap by 3% on average, while Abbe numbers were about a quarter too high, and absorption near the edge was often only half the measured."}, "notes": ["If p, d or f levels of Bi form a band edge, spin–orbit coupling mixes them, which can brighten a weak or forbidden transition, though not one that parity forbids, and can shrink the spread between polarisations.", "The onsets share the error of HSE06's gap. In our tests on 56 compounds of Tl, Pb or Bi, HSE06 without spin–orbit coupling missed the measured gap by 0.5 eV on average, and was usually too wide.", "The remaining notes are on the crystal's structure and ground state.", "The gap in r²SCAN+rVV10 is typically 20 to 30% too narrow, by our tests.", "With spin–orbit coupling a gap in r²SCAN+rVV10 is usually too narrow, so it needn't be nearer the real one than the gap without."], "caution": "Some of these results are doubtful; see the notes after them.", "values": {"refractive_index_at_long_wavelengths": 2.75, "electronic_permittivity": 7.55, "refractive_index_at_589_nm": 4.11, "refractive_index_at_589_nm_by_polarisation": {"along a": 4.13, "along b": 4.65, "along c": 3.49}, "birefringence_at_long_wavelengths": 0.479, "birefringence_at_589_nm": 1.159, "abbe_number": null, "onset_of_direct_absorption_at_1_per_μm_eV": 1.87, "onset_above_band_gap_eV": 0.51, "onset_of_direct_absorption_at_10_per_μm_eV": 2.13, "direct_absorption_at_589_nm_per_μm": 8.6, "efficiency_of_an_ideal_solar_cell_0.5_μm_thick_by_direct_absorption_percent": 18.9}, "structure": {"cell": {"a": 6.735, "b": 8.498, "c": 11.374}, "sites": [["Cs", "4b", 0.25, 0.1574, 0], ["Rb", "4b", 0.25, 0.1587, 0.3379], ["Ag", "4a", 0, 0, 0.6764], ["Bi", "4b", 0.25, 0.2582, 0.6675]], "relaxed_in": "r²SCAN+rVV10", "starting_structure": "a calculated one from the Open Quantum Materials Database"}, "ground_state": {"method": "r²SCAN+rVV10", "program": "dft", "energy_above_hull_meV_per_atom": 10, "magnetic_order": "none"}, "notes_on_the_results": {"notes": ["Every transition is moved up by 0.21 eV, which makes the least direct gap 1.40 eV, as in HSE06. The band gap in HSE06 is 1.37 eV, and without phonons nothing is absorbed between the two.", "The transition across r²SCAN+rVV10's least direct gap, at Γ, is weak: its Kane energy 2|p|²/m is 0.06 eV, as a mean over polarisations (0.00 along a, 0.19 along b and 0.00 along c). The first transition at that point whose mean Kane energy is 1 eV or more lies 0.51 eV higher.", "Direct absorption that is under 1 per μm, but can still matter in a thick piece, begins at the least direct gap of 1.40 eV.", "Some polarisation reaches 1 per μm at 1.76 eV, and at 1.94 eV all of them do, a spread of 0.18 eV. By axis, it is first reached at 1.94 eV along a, 1.87 eV along b and 1.76 eV along c.", "Up to 8 eV, the mean ε₂, smoothed by 0.1 eV, has peaks of 15 at 2.7 eV and 7.1 at 4.3 eV.", "Light of 589 nm lies above the direct gap, so the index there is the real part of a complex one, which we haven't tested and which can change fast with the wavelength. The mean index rises by 0.1078 from 656 to 486 nm, for an Abbe number of 29.0, which doesn't count, since the crystal absorbs at or near those wavelengths.", "Sunlight (AM1.5G) offers 34.2 mA/cm² above the band gap of 1.37 eV, of which a film 500 nm thick on a mirror, with no reflection at its front, absorbs 19.4. With only the radiative loss of a perfect absorber with that gap, a film's efficiency would be 18.9%.", "Spin–orbit coupling, which is left out, narrows the least direct gap by 0.09 eV, and may move the onsets by as much. A solar cell's efficiency could be far from this one.", "The remaining notes are on the crystal's structure and ground state.", "The crystal lies 10 meV per atom above another structure of this formula, one from OQMD in space group P2_1/m."]}, "run_times": {"this_property": ["HSE06 single point with band energies (8 atoms, 60 k-points, bands at 5 k-points): 52 s on 16 vCPUs (Intel Xeon).", "r²SCAN+rVV10 single point with independent-particle optics (8 atoms, 75 k-points, 107 bands, k·p interpolation between the k-points): 1.8 min on 4 vCPUs (Intel Xeon).", "r²SCAN+rVV10 single point with independent-particle optics (8 atoms, 75 k-points, 1 k-point for the optics, 15 empty bands): 60 s on 4 vCPUs (Intel Xeon).", "Together these used 25 vCPU-minutes."]}}